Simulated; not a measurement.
{"formula": "PbS", "space_group": "Fm-3m", "property": "a dopant's or impurity's charge states, levels and formation energy", "of": {"defect": "Si on S's site"}, "series": ["Guests on S's site in PbS (Fm-3m)", "Si on S's site in different crystals"], "results": {"r²SCAN+rVV10": {"method": {"name": "r²SCAN+rVV10 supercell at one k-point, searched from several starting structures in PBEsol, corrected for its size, and set against HSE06's band edges, with the energies of the states that are stable or nearly so from a larger supercell of 128 atoms at four k-points", "program": "VASP 6.6.1 for the supercells and the alignment of the band edges, and our DFT code for the host's permittivities, gap in HSE06 and competing phases, with our own scripts for the search, the relaxations and the size correction", "known_error": "As it's run here, against 16 measured levels of s and p elements on a site (12 in Si or Ge), this method was 0.09 eV off on average, or 7% of the gap (34% at worst), where guessing mid-gap is 31% off. That passed our mark. It gave no value for 2 more. For impurities of all sorts it missed our pass mark in Ge, since it lacked over a fifth of the levels and it often mistook the change from one guest to another: 29 levels were 24% of the gap off on average, and mostly too high. The tests of the method as it's run here weren't blind: the calculation, and our rules for which values count, were refined after results on those cases had been seen, though nothing was fitted to them. Formation energies were checked only for 8 interstitial 3d metals in Si, and were 0.43 eV (16%) from measured ones on average, and mostly too low.", "formation_energies": "They are VASP's, all shifted by under 0.01 eV, which is our DFT code's difference from it on single points at a charge of −2, each with its own elements. That is because VASP's PAW files here are lighter."}, "values": {"host_band_gap_in_HSE06_eV": 0.8, "stable_charges": null, "transition_levels": [{"charges": "0/-1", "above_valence_band_eV": null, "below_conduction_band_eV": null}, {"charges": "-1/-2", "above_valence_band_eV": 0.16, "below_conduction_band_eV": 0.65}], "formation_energy_with_fermi_level_at_valence_band_top_eV": {"0": null, "-1": 2.58, "-2": 2.74}, "formation_energy_with_fermi_level_in_mid_gap_eV": 1.93, "growth_for_these_energies": {"favours_the_defect": "most", "chemical_potentials_from_elements_at_0_K_eV": {"Si": 0.0, "S": -1.34}, "in_equilibrium_with": ["elemental Pb", "elemental Si"]}, "unpaired_electrons": {"-1": 1, "-2": 0}, "capture_of_a_carrier": {"check_of_the_relaxation_energy": {"method": "r²SCAN+rVV10 in VASP, on its own structures, corrected for each cell's size", "in_the_first_supercell_at_one_k_point_eV": 0.18, "in_128_atoms_with_four_k_points_eV": 0.19}, "charge_before": -1, "captures": "electron", "zero_phonon_line_eV": 0.65, "relaxation_energy_eV": 0.18, "mean_phonon_energy_meV": 15, "huang_rhys_factor": 11.8, "classical_barrier_to_nonradiative_capture_eV": 0.3, "emission_peak_if_radiative_eV": 0.47, "emission_width_at_300_K_eV": 0.23}}, "bader_charges": {"method": "Bader's partition of r²SCAN+rVV10's density in our DFT code, on VASP's structures and spins, in units of e. They are usually much smaller than formal charges.", "by_the_cell's_charge": {"+2": {"atom_that_it_replaces": -1.06, "nearest_neighbours": [{"element": "S", "count": 1, "mean_charge": -1.17, "in_the_perfect_crystal": -1.06}]}, "−1": {"guest": -0.71, "atom_that_it_replaces": -1.06, "nearest_neighbours": [{"element": "Pb", "count": 6, "mean_charge": 0.88, "in_the_perfect_crystal": 1.06}]}, "−2": {"guest": -0.82, "atom_that_it_replaces": -1.06, "nearest_neighbours": [{"element": "Pb", "count": 6, "mean_charge": 0.84, "in_the_perfect_crystal": 1.06}]}}}, "second_code": {"method": "Our DFT code repeated the stable states in r²SCAN+rVV10 as single points on VASP's structures and spins, with its own PAW files and its own energies of the elements. It then searched each for a lower electronic state, with the spin free and the atoms held. The structures, the band edges, any change in a larger supercell and any hydrogen-like estimate are taken from the first calculation, so those aren't checked.", "levels_above_valence_band": {"(−1/−2)": {"VASP_eV": 0.16, "dft_eV": 0.15, "difference_as_percent_of_the_gap": -0.7}}, "formation_energy_from_the_elements_in_mid_gap": {"VASP_eV": 3.27, "dft_eV": 3.27, "difference_as_percent": 0.0}, "search_by_charge": {"+2": "It found no state more than 0.05 eV lower.", "−1": "It found no state more than 0.05 eV lower.", "−2": "It found no state more than 0.05 eV lower."}}}, "HSE06": {"method": {"name": "HSE06 supercell at one k-point, with the atoms relaxed from where r²SCAN+rVV10 left them after a search in PBEsol, and corrected for its size, with r²SCAN+rVV10's changes of energy in a larger supercell of 128 atoms at four k-points", "program": "Our DFT code, after the semilocal runs in VASP 6.6.1, with our own scripts for the search, the relaxations and the size correction", "known_error": "As it's run here, against 18 measured levels of s and p elements on a site (13 in Si or Ge), this method was 0.08 eV off on average, or 9% of the gap (36% at worst), and mostly too high, where guessing mid-gap is 32% off. That passed our mark. For impurities of all sorts it missed our pass mark in Ge, since it lacked over a fifth of the levels and it often mistook the change from one guest to another: 30 levels were 24% of the gap off on average, and mostly too high. The tests of the method as it's run here weren't blind: the calculation, and our rules for which values count, were refined after results on those cases had been seen, though nothing was fitted to them."}, "values": {"host_band_gap_eV": 0.8, "stable_charges": null, "transition_levels": [{"charges": "+2/-1", "above_valence_band_eV": null, "below_conduction_band_eV": null}, {"charges": "-1/-2", "above_valence_band_eV": 0.12, "below_conduction_band_eV": 0.69}]}}, "DD-RSH-CAM": {"method": {"name": "DD-RSH-CAM supercell at one k-point, with the atoms relaxed from where r²SCAN+rVV10 left them after a search in PBEsol, and corrected for its size, with r²SCAN+rVV10's changes of energy in a larger supercell of 128 atoms at four k-points", "program": "Our DFT code, after the semilocal runs in VASP 6.6.1, with our own scripts for the search, the relaxations and the size correction", "known_error": "As it's run here, against 16 measured levels of s and p elements on a site (13 in Si or Ge), this method was 0.10 eV off on average, or 10% of the gap (42% at worst), and mostly too high, where guessing mid-gap is 31% off. That passed our mark. It gave no value for 2 more. For impurities of all sorts it missed our pass mark in Ge, since it lacked over a fifth of the levels and it often mistook the change from one guest to another: 30 levels were 23% of the gap off on average, and mostly too high. The tests of the method as it's run here weren't blind: the calculation, and our rules for which values count, were refined after results on those cases had been seen, though nothing was fitted to them."}, "values": {"host_band_gap_eV": 0.59, "stable_charges": [0, -1, -2], "further_charges_may_be_stable": true, "transition_levels": [{"charges": "0/-1", "above_valence_band_eV": null, "below_conduction_band_eV": null}, {"charges": "-1/-2", "above_valence_band_eV": 0.05, "below_conduction_band_eV": 0.54}]}}}, "formation_energy_from_the_elements_in_mid_gap": {"about": "The guest comes from its element at 0 K, and any atom that it replaces returns to its own, so no compound limits their chemical potentials. The Fermi level is in the middle of HSE06's gap, and each method has its own lowest charge there. The elements have r²SCAN's structures and magnetic orders in each method, but for weak moments and moves worth under 0.05 eV, and any change that r²SCAN found in a larger supercell is added in each. Unless it's noted otherwise, the r²SCAN and rev-vdW-DF2 values are VASP's, shifted by our DFT code's difference from it on single points in r²SCAN. The HSE06 value comes from the same code and supercells as its levels, with no dispersion forces. The rev-vdW-DF2 value comes from single points in VASP on r²SCAN's structures and spins, at each charge within 0.5 eV of the lowest in r²SCAN. HSE06's and rev-vdW-DF2's formation energies haven't been checked against measurements.", "r²SCAN+rVV10": {"program": "VASP, shifted towards our DFT code", "charge": -2, "energy_eV": 3.27}, "HSE06": {"no_value": "It isn't settled in this method."}, "rev-vdW-DF2": {"program": "VASP, shifted towards our DFT code", "charge": -2, "energy_eV": 2.97}, "agreement": {"on_the_sign": "they agree", "spread_eV": 0.3, "spread_as_percent_of_the_mean_size": 10}}, "explaining_quantities": {"about": "These are for the first supercell, and the charges that came out stable, except those whose energy is only an estimate. Each functional relaxes from the last one's structure, and stops once it's predicted to gain under 8 meV more (16 in r²SCAN, after its first step), so distances may be a few hundredths of an Å off its own minimum, or still the last one's. One k-point can split bonds that should be equal, by as much as 6% for a soft centre in a narrow gap, and so a splitting of that size doesn't show a real distortion. A guest's move off its site may be false too. Orbitals are Kohn–Sham ones at the supercell's one k-point, which misses the band edges, and count from that functional's own valence-band top with no correction for the cell's charge, so they aren't transition levels. The nearest atoms needn't all be bonded.", "host_band_edges_on_r²SCAN+rVV10's_structure_with_the_mean_potentials_aligned": {"r²SCAN+rVV10": {"valence_band_top_eV": 0.0, "conduction_band_bottom_eV": 0.6}, "HSE06": {"valence_band_top_eV": -0.15, "conduction_band_bottom_eV": 0.66}}, "host_static_permittivity_in_r²SCAN_principal_values": [217.1, 217.1, 217.1], "r²SCAN+rVV10": {"moments_and_shares": "within VASP's atomic spheres", "nearest_atoms_of_the_replaced_atom_Å": {"Pb": [2.97, 2.97, 2.97, 2.97, 2.97, 2.97]}, "by_charge": {"+2": {"is_settled": false, "nearest_atoms_Å": {"S": [2.19], "Pb": [2.78, 2.87, 3.1, 3.13, 3.6]}, "guest_off_its_site_Å": 0.9, "largest_move_of_a_host_atom_Å": 1.12, "the_cell's_moment_μB": 0, "highest_filled_orbital": {"eV": -0.41, "percent_on_the_guest": 17}, "lowest_empty_orbital": {"eV": 0.3, "percent_on_the_guest": 22}}, "-1": {"is_settled": false, "nearest_atoms_Å": {"Pb": [2.86, 2.86, 2.88, 2.88, 2.88, 2.89]}, "guest_off_its_site_Å": 0.0, "largest_move_of_a_host_atom_Å": 0.12, "the_cell's_moment_μB": 1, "moment_on_the_guest_μB": 0.1, "highest_filled_orbital": {"eV": -0.02, "percent_on_the_guest": 10}, "lowest_empty_orbital": {"eV": 0.29}}, "-2": {"is_settled": false, "nearest_atoms_Å": {"Pb": [2.83, 2.83, 2.84, 2.84, 2.84, 2.84]}, "guest_off_its_site_Å": 0.0, "largest_move_of_a_host_atom_Å": 0.14, "the_cell's_moment_μB": 0, "highest_filled_orbital": {"eV": 0.08, "percent_on_the_guest": 11}, "lowest_empty_orbital": {"eV": 0.93, "percent_on_the_guest": 0}}}}, "HSE06": {"moments_and_shares": "Hirshfeld's and Voronoi's, in our DFT code", "nearest_atoms_of_the_replaced_atom_Å": {"Pb": [2.97, 2.97, 2.97, 2.97, 2.97, 2.97]}, "by_charge": {"+2": {"is_settled": false, "nearest_atoms_Å": {"S": [2.17], "Pb": [2.77, 2.88, 3.14, 3.17, 3.65]}, "guest_off_its_site_Å": 0.92, "largest_move_of_a_host_atom_Å": 1.13, "the_cell's_moment_μB": 0, "highest_filled_orbital": {"eV": -0.45, "percent_on_the_guest": 24}, "lowest_empty_orbital": {"eV": 0.68, "percent_on_the_guest": 31}}, "-1": {"is_settled": false, "no_atom_moved_in_this_functional": true, "nearest_atoms_Å": {"Pb": [2.86, 2.86, 2.88, 2.88, 2.88, 2.89]}, "guest_off_its_site_Å": 0.0, "largest_move_of_a_host_atom_Å": 0.12, "the_cell's_moment_μB": 1, "moment_on_the_guest_μB": 0.23, "highest_filled_orbital": {"eV": -0.03, "percent_on_the_guest": 17}, "lowest_empty_orbital": {"eV": 0.49, "percent_on_the_guest": 20}}, "-2": {"is_settled": false, "no_atom_moved_in_this_functional": true, "nearest_atoms_Å": {"Pb": [2.83, 2.83, 2.84, 2.84, 2.84, 2.84]}, "guest_off_its_site_Å": 0.0, "largest_move_of_a_host_atom_Å": 0.14, "the_cell's_moment_μB": 0, "highest_filled_orbital": {"eV": 0.07, "percent_on_the_guest": 18}, "lowest_empty_orbital": {"eV": 1.16, "percent_on_the_guest": 1}}}}, "DD-RSH-CAM": {"moments_and_shares": "Hirshfeld's and Voronoi's, in our DFT code", "nearest_atoms_of_the_replaced_atom_Å": {"Pb": [2.97, 2.97, 2.97, 2.97, 2.97, 2.97]}, "by_charge": {"-1": {"no_atom_moved_in_this_functional": true, "nearest_atoms_Å": {"Pb": [2.86, 2.86, 2.88, 2.88, 2.88, 2.89]}, "guest_off_its_site_Å": 0.0, "largest_move_of_a_host_atom_Å": 0.12, "the_cell's_moment_μB": 1, "moment_on_the_guest_μB": 0.2, "highest_filled_orbital": {"eV": -0.08, "percent_on_the_guest": 16}, "lowest_empty_orbital": {"eV": 0.42, "percent_on_the_guest": 19}}, "-2": {"nearest_atoms_Å": {"Pb": [2.84, 2.84, 2.85, 2.85, 2.86, 2.86]}, "guest_off_its_site_Å": 0.0, "largest_move_of_a_host_atom_Å": 0.13, "the_cell's_moment_μB": 0, "highest_filled_orbital": {"eV": 0.02, "percent_on_the_guest": 17}, "lowest_empty_orbital": {"eV": 0.96, "percent_on_the_guest": 2}}}}}, "structure": {"host": {"relaxed_in": "r²SCAN+rVV10", "relaxed_by": "our DFT code", "cell": {"a": 5.942}, "sites": [["Pb", "4a", 0, 0, 0], ["S", "4b", 0.5, 0.5, 0.5]], "starting_structure": "a measured one from the Crystallography Open Database"}, "defect_in_r²SCAN+rVV10": {"supercell_vectors_Å": [[8.913, 0.0, -8.913], [0.0, 8.913, -8.913], [8.913, 8.913, 0.0]], "the_16_nearest_atoms_from_the_guest_by_charge_Å": {"+2, not settled": [["S", 1.63, 1.46, 0.02], ["Pb", -1.02, 2.58, 0.08], ["Pb", 2.63, -1.14, 0.1], ["Pb", -0.53, -0.69, -2.97], ["Pb", -0.59, -0.66, 3.0], ["Pb", -0.52, -3.56, 0.03], ["Pb", -3.57, -0.72, 0.0], ["S", -0.61, 2.36, -2.96], ["S", -0.62, 2.37, 3.03], ["S", 2.42, -0.79, -2.95], ["S", 2.45, -0.78, 3.05], ["Pb", 2.35, 2.2, -2.95], ["S", -3.84, 2.2, 0.02], ["Pb", 2.35, 2.2, 3.04], ["S", -3.48, -0.69, 2.98], ["S", -3.49, -0.71, -2.98]], "-1, not settled": [["Pb", -0.05, -0.01, 2.86], ["Pb", 2.86, -0.01, -0.05], ["Pb", -0.01, 2.88, -0.02], ["Pb", -2.88, 0.0, 0.02], ["Pb", -0.01, -2.88, -0.01], ["Pb", 0.02, 0.0, -2.89], ["S", -2.95, 0.01, 2.95], ["S", 2.96, 0.0, -2.95], ["S", -2.98, 2.97, 0.01], ["S", 0.01, 2.97, -2.99], ["S", 0.0, -2.97, 3.0], ["S", 3.0, -2.97, 0.0], ["S", -2.99, -2.98, 0.01], ["S", 0.01, -2.98, -2.99], ["S", 3.0, 2.98, 0.0], ["S", 0.0, 2.99, 3.0]], "-2, not settled": [["Pb", 2.83, 0.0, -0.01], ["Pb", -0.01, 0.0, 2.83], ["Pb", -2.84, 0.0, 0.01], ["Pb", 0.01, 0.0, -2.84], ["Pb", -0.01, 2.84, -0.01], ["Pb", 0.0, -2.84, 0.0], ["S", -2.98, 0.0, -2.98], ["S", 2.98, 0.0, 2.98], ["S", -2.99, -2.99, 0.02], ["S", 0.02, -2.99, -3.0], ["S", -0.02, 2.99, 3.0], ["S", -3.0, 2.99, 0.02], ["S", 3.0, 2.99, -0.02], ["S", 0.02, 2.99, -3.0], ["S", -0.01, -2.99, 3.0], ["S", 3.0, -2.99, -0.02]]}}}, "notes": {"on all the methods": ["Charges from +2 to −2 were calculated, in a supercell of 54 atoms whose images lie 12.6 Å apart. There, at one mean-value k-point, away from Γ, VASP relaxed 65 defect structures with PBEsol, and then, with r²SCAN+rVV10, the best at each charge that the defect held. A relaxation stops, often at its first step in the second functional, once it is predicted to gain under 4 meV more in the first or 8 meV in the second (16 after its first step), and that gain is counted. One that runs out of steps may have up to 50 meV left. The size correction (after Kumagai and Oba) uses a static permittivity of over 200. Of the structures in PBEsol, 44 began from random distortions, at charges of +2, +1, 0, −1 and −2, and 15 of these came to no usable end. Where PBEsol left other forms near the best there, the lowest few were relaxed in r²SCAN+rVV10 too. Last, five in PBEsol began from the best structure of a nearby charge. That stage found no clearly lower state that is counted.", "Only the nearest neighbours are listed, so longer bonds may be left out.", "Every value leaves out spin–orbit coupling, which in r²SCAN+rVV10 narrows the host's gap by 0.48 eV (82%).", "The host was relaxed with its symmetry kept. On a coarser k-mesh that both codes took, VASP's gap with the supercell's PAW files differs from our DFT code's in HSE06 by +0.011 eV (+1.4%), and in DD-RSH-CAM by +0.051 eV (+8.7%). The conduction-band bottom is set by our DFT code's gap, so depths below it from VASP's cells would change by as much against VASP's own.", "DD-RSH-CAM's share of exact exchange comes from the electronic permittivity in r²SCAN, and wasn't made self-consistent. Fitted to the screening in the random-phase approximation on r²SCAN's bands, its inverse range is 1.22 Å⁻¹.", "Spin–orbit coupling closes the host's gap in r²SCAN, or nearly does, and may invert its bands, so that gap's change may understate how far the edges move.", "The search can still miss a lower structure. In 91 settled defects of a random sample, twelve further random starting structures at each charge that they held lowered the least energy at some Fermi level by over 0.1 eV in 11, in r²SCAN's first supercell. The median of those falls was 0.4 eV (17% of the gap), and the largest 1.9 eV. Counting unstable charges too, 27 of 424 states fell by over 0.1 eV. This record's values include no such further random structures.", "To scale any error here, 0.1 eV is 12% of this crystal's gap in HSE06. The tests and other runs of ours that the methods' notes cite mostly used earlier builds of the programs."], "on r²SCAN+rVV10": ["Aligned by the mean electrostatic potential, HSE06's valence-band top lies 0.15 eV below r²SCAN+rVV10's, and its conduction-band bottom 0.06 eV above r²SCAN+rVV10's, whose gap is 0.60 eV with the supercell's settings. Unless it is said below, a deep level stays put while those edges move, so its depth changes by that edge's shift.", "With r²SCAN+rVV10, VASP also relaxed the states that are stable or nearly so in a larger supercell, of 128 atoms whose images lie 16.8 Å apart, and corrected them likewise. That changed their energies by +0.52 eV at +2, +0.39 eV at +1, +0.34 eV at 0, +0.12 eV at −1 and −0.08 eV at −2. In that cell they and the perfect crystal were last relaxed with four k-points in place of one, which by itself changed their energies by up to 0.06 eV, except that a state with a trapped or a widely spread carrier kept one, and takes that change from a state without it. The results include those changes, while the structures and the relaxation that follows a capture are the first cell's. Any other charge takes the change of the nearest one that was repeated. Counting from the valence-band top, the first cell alone gave (+2/−1) unsettled at 0.18 eV; (−1/−2) at 0.36 eV. A still larger cell might move (−1/−2) by up to as much again, either way.", "The level (0/−1) isn't given: a further hole may well be held like the one before it, but this method can't show how deeply. Whatever that state's energy, the charges +1 and −1 cross 0.01 eV above the valence-band top and 0.80 eV below the conduction-band bottom, so the acceptor level is at least that deep.", "At a charge of −2, it has 6 Pb at 2.84 Å, where S had 6 Pb at 2.97 Å. At a charge of −1, with one unpaired electron, it has 6 Pb at 2.86 to 2.89 Å, where S had 6 Pb at 2.97 Å. At a charge of +2, it has 1 S at 2.19 Å and 4 Pb at 2.78 to 3.13 Å, where S had 6 Pb at 2.97 Å (of which 2 Pb are now 3.60 to 3.64 Å away), and lies 0.9 Å off the site, and one S atom has moved 1.1 Å towards the defect's site.", "At a charge of −1 the defect can capture an electron from the conduction-band bottom, which frees 0.65 eV. The atoms then move, by 2.4 amu^½ Å in mass-weighted distance, and give 0.18 eV to phonons, so the emission peaks at 0.47 eV. Of that relaxation, 0.09 eV is the correction for the cell's size, mostly for the ions' polarisation beyond it. The motion and its forces are only those within the cell. By the forces that set off that motion, the phonons' mean energy is 15 meV, and so the Huang–Rhys factor is 12. That makes the band 0.12 eV wide at half its height in the cold, and 0.23 eV at 300 K. The two states' parabolas cross 0.30 eV up, which is the classical barrier to capture without light. Any error in HSE06's gap passes into these energies. Stiff modes rule the phonons' mean energy, so the Huang–Rhys factor is a lower bound. In our tests of an earlier version of this method in GaN, emission peaks were 0.15 to 0.9 eV too low, or 4 to 26% of its gap.", "These further numbers aren't settled. By r²SCAN+rVV10's own states, at +2, +1, 0, −1 and −2, (0/−1) lies 0.30 eV inside the valence band, and (+2/−1) lies 0.05 eV above the valence-band top. A carrier in a wide orbital is counted from its band edge there, and moves with it from r²SCAN to HSE06. The energy of so spread a hole depends on the cell. At its one k-point, the perfect crystal's highest filled level lies 0.35 eV below the valence-band top.", "Whether a charge more positive than 0 is stable isn't known, since that turns on an energy that this method can't give.", "These numbers aren't settled, and are only for information. The charges that came out stable are +2, −1 and −2. With the Fermi level at the valence-band top, the formation energy came out at 2.44 eV at a charge of +2, 2.57 eV at +1 and 2.58 eV or less at 0. A bound isn't a run's energy, but that of the next charge with a weakly bound carrier added. Counted from the valence-band top, the runs put the level (+2/−1) at 0.05 eV.", "The chemical potentials rest on energies at 0 K in r²SCAN+rVV10, by our DFT code, of the elements, the host and any competing phases, each relaxed within its symmetry and searched for lower magnetic states in small cells. Those phases were picked from lists of known and predicted crystals by earlier calculations and learned potentials' estimates, so one may have been missed. Unmeasured cells that seem to be only the host with a little of the guest weren't counted."], "on HSE06": ["Our DFT code then relaxed the perfect cell and six of the defect's structures in HSE06, on the same lattice but without dispersion forces. The perfect cell's atoms hardly moved. The valence-band top is the perfect cell's highest level, moved by HSE06's step from its k-point to the true top, and the gap of 0.8 eV is HSE06's by our DFT code.", "At each structure's end our DFT code searched for a lower electronic state, with the net spin free. The atoms were held in that search, so it can miss a state that is lower only once they have moved. For the states that count it found none more than 0.03 eV lower.", "With r²SCAN+rVV10, VASP also relaxed the states that are stable or nearly so in a larger supercell, of 128 atoms whose images lie 16.8 Å apart, and corrected them likewise. That changed their energies by +0.52 eV at +2, +0.39 eV at +1, +0.34 eV at 0, +0.12 eV at −1 and −0.08 eV at −2. In that cell they and the perfect crystal were last relaxed with four k-points in place of one, which by itself changed their energies by up to 0.06 eV, except that a state with a trapped or a widely spread carrier kept one, and takes that change from a state without it. HSE06 wasn't run in that cell, and its energies at those charges are given the same changes. A still larger cell might move a level by up to as much again, either way. Any other charge takes the change of the nearest one that was repeated.", "As the Fermi level rises through the gap, the defect's charge seems to go from +2 to −1, then −2. (+2/−1) isn't settled: at a charge of 0, a further hole may well be held like the one before it, but this method can't show by how much. Whatever that state's energy, the charges +1 and −1 cross 0.08 eV above the valence-band top and 0.73 eV below the conduction-band bottom, so the acceptor level is at least that deep. The charge of +2 may not be stable at all, since the state at a charge of 0 may lie lower. (−1/−2) lies 0.12 eV above the valence-band top and 0.69 eV below the conduction-band bottom.", "Counting from the valence-band top, the study from r²SCAN+rVV10's energies, in the same gap, has (+2/−1) unsettled at 0.05 eV; (−1/−2) at 0.16 eV. Not all of that study's levels are settled.", "At a charge of −2, it has 6 Pb at 2.84 Å, where S had 6 Pb at 2.97 Å. At a charge of −1, with one unpaired electron, it has 6 Pb at 2.86 to 2.89 Å, where S had 6 Pb at 2.97 Å. At a charge of +2, it has 1 S at 2.17 Å and 4 Pb at 2.77 to 3.17 Å, where S had 6 Pb at 2.97 Å (of which 2 Pb are now 3.66 Å away), and lies 0.9 Å off the site, and one S atom has moved 1.1 Å towards the defect's site.", "The defect's own relaxation in HSE06 gained 0.04 eV at +2, 0.03 eV at +1, 0.02 eV at 0, 0.00 eV at −1 and 0.00 eV at −2.", "The following capture's numbers are only for information, and aren't settled, since one of its two states isn't counted as stable. At a charge of +2 the defect can capture an electron from the conduction-band bottom, which frees 0.64 eV. The atoms then move, by 3.4 amu^½ Å in mass-weighted distance, and give 0.33 eV to phonons, so the emission peaks at 0.31 eV. Of that relaxation, 0.12 eV is the correction for the cell's size, mostly for the ions' polarisation beyond it. The motion and its forces are only those within the cell. By the forces that set off that motion, the phonons' mean energy is 26 meV, and so the Huang–Rhys factor is 13. That makes the band 0.22 eV wide at half its height in the cold, and 0.32 eV at 300 K. The two states' parabolas cross 0.07 eV up, which is the classical barrier to capture without light. Any error in HSE06's gap passes into these energies. This capture is at the level (+2/+1), 0.16 eV above the valence-band top and 0.64 eV below the conduction-band bottom. That isn't among the levels above, since the state at a charge of +1 misses being stable by 0.06 eV where it comes nearest. In that state, with one unpaired electron and 32% of the atoms' spin on one Si, it has 1 S at 2.25 Å and 4 Pb at 2.76 to 3.05 Å, where S had 6 Pb at 2.97 Å (of which 2 Pb are now 3.55 to 3.58 Å away), and lies 0.8 Å off the site, and one S atom has moved 1.1 Å towards the defect's site.", "These further numbers aren't settled. By HSE06's own states, at +2, +1, 0, −1 and −2, (0/−1) lies 0.02 eV inside the valence band, and (+2/−1) lies 0.10 eV above the valence-band top."], "on DD-RSH-CAM": ["Our DFT code then relaxed the perfect cell and six of the defect's structures in DD-RSH-CAM, on the same lattice but without dispersion forces. The perfect cell's atoms hardly moved. The valence-band top is the perfect cell's highest level, moved by DD-RSH-CAM's step from its k-point to the true top, and the gap of 0.6 eV is DD-RSH-CAM's by our DFT code. DD-RSH-CAM's share of exact exchange falls from 100% at short range to 7% at long range, which is the inverse of the crystal's electronic permittivity, and is half way between at 0.4 Å.", "At each structure's end our DFT code searched for a lower electronic state, with the net spin free. The atoms were held in that search, so it can miss a state that is lower only once they have moved. For the states that count it found none more than 0.03 eV lower.", "With r²SCAN+rVV10, VASP also relaxed the states that are stable or nearly so in a larger supercell, of 128 atoms whose images lie 16.8 Å apart, and corrected them likewise. That changed their energies by +0.52 eV at +2, +0.39 eV at +1, +0.34 eV at 0, +0.12 eV at −1 and −0.08 eV at −2. In that cell they and the perfect crystal were last relaxed with four k-points in place of one, which by itself changed their energies by up to 0.06 eV, except that a state with a trapped or a widely spread carrier kept one, and takes that change from a state without it. DD-RSH-CAM wasn't run in that cell, and its energies at those charges are given the same changes. A still larger cell might move a level by up to as much again, either way. Any other charge takes the change of the nearest one that was repeated.", "As the Fermi level rises through the gap, the defect's charge goes from 0 to −1, then −2. (0/−1) isn't settled: at a charge of 0, a further hole may well be held like the one before it, but this method can't show by how much. (−1/−2) lies 0.05 eV above the valence-band top and 0.54 eV below the conduction-band bottom. It isn't known whether the defect can turn positive.", "Counting from the valence-band top, the study from r²SCAN+rVV10's energies, in HSE06's gap of 0.8 eV, has (+2/−1) unsettled at 0.05 eV; (−1/−2) at 0.16 eV. That puts (−1/−2) 0.65 eV below HSE06's conduction-band bottom. Not all of that study's levels are settled.", "At a charge of −2, it has 6 Pb at 2.85 Å, where S had 6 Pb at 2.97 Å. At a charge of −1, with one unpaired electron, it has 6 Pb at 2.86 to 2.89 Å, where S had 6 Pb at 2.97 Å.", "At a charge of +2 it can rearrange, but the best such structure that was found misses being stable by 0.04 eV where it comes nearest: it has 1 S at 2.18 Å and 4 Pb at 2.78 to 3.14 Å, where S had 6 Pb at 2.97 Å (of which 2 Pb are now 3.64 Å away), and lies 0.9 Å off the site, and one S atom has moved 1.1 Å towards the defect's site.", "The defect's own relaxation in DD-RSH-CAM gained 0.02 eV at +2, 0.02 eV at +1, 0.02 eV at 0, 0.00 eV at −1 and 0.00 eV at −2.", "These further numbers aren't settled. By DD-RSH-CAM's own states, at +2, +1, 0, −1 and −2, (0/−1) lies 0.06 eV inside the valence band."]}, "run_times": ["HSE06 single point, with a search for lower states, in our DFT code, 2 runs (54 atoms): 149 to 236 s each on 8 vCPUs (AMD EPYC).", "HSE06 relaxation, with a search for lower states, in our DFT code, 7 runs (54 atoms): 85 to 2,889 s each on 8 vCPUs (AMD EPYC, Intel Xeon).", "HSE06 band edges of the host in our DFT code (2 atoms): 5 s on 16 vCPUs (AMD EPYC).", "DD-RSH-CAM single point, with a search for lower states, in our DFT code (54 atoms): 211 s on 8 vCPUs (AMD EPYC).", "DD-RSH-CAM relaxation, with a search for lower states, in our DFT code, 7 runs (54 atoms): 161 to 1,188 s each on 8 vCPUs (AMD EPYC, Intel Xeon).", "DD-RSH-CAM band edges of the host in our DFT code (2 atoms): 6 s on 16 vCPUs (AMD EPYC).", "HSE06 single point of a reference in our DFT code, 2 runs (2 to 32 atoms): 7 to 44 s each on 8 vCPUs (AMD EPYC).", "r²SCAN+rVV10 single point, with a search for lower states, in our DFT code, 4 runs (54 atoms): 29 to 54 s each on 8 vCPUs (AMD EPYC).", "r²SCAN+rVV10 single point of a reference in our DFT code, 2 runs (2 to 32 atoms): 5 to 7 s each on 8 vCPUs (AMD EPYC, Intel Xeon)."]}